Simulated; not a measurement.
{"formula": "Ba2Ni2As2N", "space_group": "C2/m", "property": "relaxed structure and formation energy", "method": {"name": "r²SCAN", "program": "dft", "known_error": "On compounds other than oxides and halides in our tests, it missed measured formation enthalpies by 0.06 eV per atom and volumes by 1.6% on average. Its competing phases and elements may have used any of our builds. Put on one zero, their energies agreed within 0.13 meV per atom in nine of ten, but about one magnetic run in fifty ended in another state."}, "notes": ["A learned potential took the relaxation's first steps, and DFT finished it. No distortion of lower symmetry was looked for, except any that an order of spins or orbitals brings, so the crystal may be unstable against one.", "The hull is built from a list of measured and predicted phases of these elements, in the same method. Most of those were relaxed by a learned potential and then loosely by DFT, which in a few left the potential's cell as it was.", "In our tests the cohesive energies of 22 transition metals missed by 0.4 eV per atom on average, and a compound carries its elements' errors in proportion.", "The states at the Fermi level are averaged over about 0.1 eV.", "Our list of phases has no other structure of this formula, so none was compared."], "values": {"formation_energy_eV_per_atom": -0.764, "energy_above_hull_meV_per_atom": 37, "cohesive_energy_eV_per_atom": 4.18, "band_gap_eV": 0.0, "states_at_fermi_level_per_eV_per_atom": 0.58, "unenhanced_sommerfeld_coefficient_mJ_per_K2_per_mol_of_atoms": 1.36, "density_g_per_cm3": 6.26, "volume_Å3_per_atom": 21.05, "magnetic_order": "none", "dimensions_of_bonding": 3, "is_polar": false, "nearest_neighbours_Å": {"Ni–N": 1.79, "Ni–As": 2.38, "Ba–N": 2.82}, "neighbours": {"Ba": "2 N at 2.82 Å (93° apart), 4 Ni (2 at 3.24 and 2 at 3.44 Å) and 5 As (1 at 3.30, 2 at 3.41 and 2 at 3.57 Å) [1 more As at 3.69 Å]", "Ni": "1 N at 1.79 Å and 3 As (2 at 2.38 and 1 at 2.39 Å) [NiNAs₃, with angles of 91, 116 and 118°]", "As": "3 Ni (2 at 2.38 and 1 at 2.39 Å) and 5 Ba (1 at 3.30, 2 at 3.41 and 2 at 3.57 Å)", "N": "2 Ni at 1.79 Å (180° apart) and 4 Ba at 2.82 Å"}, "shortest_distances_of_other_pairs_Å": {"Ni–Ni": 3.34, "Ba–Ba": 3.77}, "lowest_mixture_of_other_formulas": [{"formula": "BaNi9As5", "space_group": "P6_3/mmc", "share_of_atoms": 0.408, "formation_energy_eV_per_atom": -0.484, "structure_is_from": "the Materials Project"}, {"formula": "Ba5As4", "space_group": "Cmce", "share_of_atoms": 0.337, "formation_energy_eV_per_atom": -1.357, "structure_is_by_analogy": true}, {"formula": "BaN2", "space_group": "C2/c", "share_of_atoms": 0.214, "formation_energy_eV_per_atom": -0.68, "structure_is_from": "the Materials Project"}, {"formula": "Ni", "share_of_atoms": 0.041}], "energy_above_that_mixture_meV_per_atom": 37}, "structure": {"cell": {"a": 11.896, "b": 4.085, "c": 7.406, "beta": 125.01}, "sites": [["Ba", "4i", 0.4483, 0, 0.6979], ["Ni", "4i", 0.1722, 0, 0.074], ["As", "4i", 0.2043, 0, 0.783], ["N", "2a", 0, 0, 0]], "relaxed_in": "r²SCAN", "before_relaxation": {"source": "a calculated one from the Alexandria database", "space_group": "C2/m", "cell": {"a": 12.001, "b": 4.136, "c": 7.472, "beta": 125.66}, "sites": [["Ba", "4i", 0.4473, 0, 0.6984], ["Ni", "4i", 0.1732, 0, 0.0769], ["As", "4i", 0.202, 0, 0.7818], ["N", "2a", 0, 0, 0]]}}, "notes_on_the_results": {"notes": ["Through its 5 As and 2 N, Ba shares faces with 3 Ba, edges with 5 Ba and 6 Ni, and corners with 6 Ba and 7 Ni. Through its 3 As and 1 N, Ni shares edges with 6 Ba and 2 Ni, and corners with 7 Ba and 3 Ni (Ni–N/As–Ni 118 to 180°).", "The formation energy is relative to bcc Ba, ferromagnetic fcc Ni, black As (not its usual form) and N₂ molecules.", "No lower state came from starting with parallel or opposed spins. The first, coarse run had moments, which died in the relaxation."]}, "run_times": {"relaxation_and_ground_state": ["The learned potential PET-OMat, first guess at the structure, which DFT may not use (7 atoms): 14 s on 4 vCPUs (AMD EPYC).", "r²SCAN single point, 9 runs (7 atoms): from 14 s (240 k-points, light settings) to 49 s (240 k-points, spin-polarised, light settings) on 4 vCPUs (Intel Xeon), summing to 4.0 min.", "r²SCAN single point, 5 runs: from 6 s (7 atoms, 672 k-points) to 32 s (14 atoms, 144 k-points, spin-polarised, light settings) on 16 vCPUs, summing to 93 s.", "r²SCAN relaxation, 2 runs (7 atoms, 288 k-points, spin-polarised, 5 steps): 13 to 15 s each on 16 vCPUs (AMD EPYC).", "r²SCAN single point with band energies (7 atoms, 288 k-points, bands at 418 k-points): 28 s on 16 vCPUs (Intel Xeon).", "Together these used 57 vCPU-minutes."]}}